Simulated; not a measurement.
{"formula": "LiGaSiO4", "space_group": "R3", "property": "infrared spectrum", "method": {"name": "r²SCAN, from the harmonic vibrations at Γ and the Born charges", "program": "dft", "known_error": "In our tests of r²SCAN on 200 measured infrared and Raman lines of 41 crystals, half of the frequencies were within 1.6% and nine in ten within 7%, soft ones worst, but no intensity was compared with a measurement."}, "notes": ["By symmetry, the optical modes are 41A + 41E, seen in both Raman and infrared spectra.", "Only a few kinds of bond are examined in naming a mode's motion, so it may also stretch others.", "The lines are at their harmonic, transverse frequencies. Stability away from Γ wasn't calculated. Intensities are areas, averaged over directions and for a mole of the formula as it's written. A relative one has the largest as 100. Brackets give the direction of the field that is absorbed. Only the main shares of the kinetic energy are given.", "The remaining notes are on the crystal's structure and ground state.", "The gap in r²SCAN is typically 20 to 30% too narrow, by our tests."], "structure": {"cell": {"a": 13.642, "c": 9.082}, "sites": [["Li", "9b", 0.0168, 0.2069, 0], ["Li", "9b", 0.143, 0.6881, 0.1639], ["Ga", "9b", 0.0194, 0.2152, 0.3319], ["Ga", "9b", 0.1376, 0.6805, 0.4985], ["Si", "9b", 0.0126, 0.2099, 0.6666], ["Si", "9b", 0.1373, 0.6833, 0.833], ["O", "9b", 0.0016, 0.3235, 0.6655], ["O", "9b", 0.0123, 0.6714, 0.8334], ["O", "9b", 0.0733, 0.2034, 0.5141], ["O", "9b", 0.0818, 0.207, 0.81], ["O", "9b", 0.1038, 0.2149, 0.1759], ["O", "9b", 0.2024, 0.7394, 0.678], ["O", "9b", 0.2109, 0.7576, 0.974], ["O", "9b", 0.2173, 0.7682, 0.342]], "relaxed_in": "r²SCAN", "starting_structure": "a measured one from the Crystallography Open Database"}, "values": {"infrared_active_lines": 82, "strongest_line_cm-1": 914, "its_intensity_km_per_mol": 793, "total_intensity_km_per_mol": 4332, "highest_polar_longitudinal_frequency_cm-1": 1054, "lines": [{"frequency_cm-1": 92, "symmetry": "E (⊥ c)", "relative_intensity": 0, "raman_active": true, "kinetic_energy": "O 48%, Ga 38%"}, {"frequency_cm-1": 102, "symmetry": "A (∥ c)", "relative_intensity": 0, "raman_active": true, "kinetic_energy": "Ga 52%, O 31%"}, {"frequency_cm-1": 110, "symmetry": "A (∥ c)", "relative_intensity": 0, "raman_active": true, "kinetic_energy": "Ga 55%, O 30%"}, {"frequency_cm-1": 119, "symmetry": "E (⊥ c)", "relative_intensity": 0, "raman_active": true, "kinetic_energy": "Ga 55%, O 30%"}, {"frequency_cm-1": 133, "symmetry": "E (⊥ c)", "relative_intensity": 0, "raman_active": true, "kinetic_energy": "Ga 60%, O 32%"}, {"frequency_cm-1": 136, "symmetry": "A (∥ c)", "relative_intensity": 0, "raman_active": true, "kinetic_energy": "O 55%, Ga 39%"}, {"frequency_cm-1": 146, "symmetry": "A (∥ c)", "relative_intensity": 0, "raman_active": true, "kinetic_energy": "O 73%, Ga 16%"}, {"frequency_cm-1": 147, "symmetry": "E (⊥ c)", "relative_intensity": 0, "raman_active": true, "kinetic_energy": "O 53%, Ga 26%, Si 18%"}, {"frequency_cm-1": 154, "symmetry": "A (∥ c)", "relative_intensity": 0, "raman_active": true, "kinetic_energy": "Ga 51%, O 35%"}, {"frequency_cm-1": 163, "symmetry": "E (⊥ c)", "relative_intensity": 0, "raman_active": true, "kinetic_energy": "O 45%, Ga 39%"}, {"frequency_cm-1": 167, "symmetry": "E (⊥ c)", "relative_intensity": 0, "raman_active": true, "kinetic_energy": "Ga 52%, O 36%"}, {"frequency_cm-1": 169, "symmetry": "A (∥ c)", "relative_intensity": 0, "raman_active": true, "kinetic_energy": "O 70%, Ga 24%"}, {"frequency_cm-1": 180, "symmetry": "A (∥ c)", "relative_intensity": 0, "raman_active": true, "kinetic_energy": "O 52%, Ga 38%"}, {"frequency_cm-1": 191, "symmetry": "A (∥ c)", "relative_intensity": 3, "raman_active": true, "kinetic_energy": "O 81%"}, {"frequency_cm-1": 195, "symmetry": "E (⊥ c)", "relative_intensity": 1, "raman_active": true, "kinetic_energy": "O 66%, Ga 20%"}, {"frequency_cm-1": 202, "symmetry": "E (⊥ c)", "relative_intensity": 2, "raman_active": true, "kinetic_energy": "O 71%, Ga 20%"}, {"frequency_cm-1": 214, "symmetry": "A (∥ c)", "relative_intensity": 1, "raman_active": true, "kinetic_energy": "O 69%, Ga 22%"}, {"frequency_cm-1": 222, "symmetry": "E (⊥ c)", "relative_intensity": 1, "raman_active": true, "kinetic_energy": "O 81%", "motion": "turns SiO₄ groups"}, {"frequency_cm-1": 229, "symmetry": "A (∥ c)", "relative_intensity": 0, "raman_active": true, "kinetic_energy": "O 59%, Si 19%, Ga 15%"}, {"frequency_cm-1": 229, "symmetry": "A (∥ c)", "relative_intensity": 3, "raman_active": true, "kinetic_energy": "O 50%, Ga 39%"}, {"frequency_cm-1": 240, "symmetry": "E (⊥ c)", "relative_intensity": 6, "raman_active": true, "kinetic_energy": "O 70%, Ga 21%"}, {"frequency_cm-1": 263, "symmetry": "E (⊥ c)", "relative_intensity": 4, "raman_active": true, "kinetic_energy": "O 59%, Ga 23%"}, {"frequency_cm-1": 280, "symmetry": "E (⊥ c)", "relative_intensity": 3, "raman_active": true, "kinetic_energy": "O 62%, Si 18%"}, {"frequency_cm-1": 282, "symmetry": "A (∥ c)", "relative_intensity": 6, "raman_active": true, "kinetic_energy": "O 87%", "motion": "bends SiO₄ groups"}, {"frequency_cm-1": 298, "symmetry": "A (∥ c)", "relative_intensity": 0, "raman_active": true, "kinetic_energy": "O 68%, Ga 21%"}, {"frequency_cm-1": 306, "symmetry": "E (⊥ c)", "relative_intensity": 9, "raman_active": true, "kinetic_energy": "O 71%"}, {"frequency_cm-1": 323, "symmetry": "E (⊥ c)", "relative_intensity": 2, "raman_active": true, "kinetic_energy": "O 69%"}, {"frequency_cm-1": 327, "symmetry": "A (∥ c)", "relative_intensity": 0, "raman_active": true, "kinetic_energy": "O 42%, Li 31%, Si 18%"}, {"frequency_cm-1": 334, "symmetry": "A (∥ c)", "relative_intensity": 0, "raman_active": true, "kinetic_energy": "O 46%, Li 33%, Ga 16%"}, {"frequency_cm-1": 345, "symmetry": "E (⊥ c)", "relative_intensity": 0, "raman_active": true, "kinetic_energy": "O 56%, Li 23%"}, {"frequency_cm-1": 351, "symmetry": "A (∥ c)", "relative_intensity": 0, "raman_active": true, "kinetic_energy": "O 60%, Si 20%"}, {"frequency_cm-1": 359, "symmetry": "A (∥ c)", "relative_intensity": 2, "raman_active": true, "kinetic_energy": "O 49%, Ga 25%, Si 16%"}, {"frequency_cm-1": 361, "symmetry": "E (⊥ c)", "relative_intensity": 6, "raman_active": true, "kinetic_energy": "O 54%, Li 28%"}, {"frequency_cm-1": 378, "symmetry": "E (⊥ c)", "relative_intensity": 5, "raman_active": true, "kinetic_energy": "O 45%, Li 38%"}, {"frequency_cm-1": 379, "symmetry": "A (∥ c)", "relative_intensity": 0, "raman_active": true, "kinetic_energy": "O 46%, Li 34%"}, {"frequency_cm-1": 393, "symmetry": "E (⊥ c)", "relative_intensity": 2, "raman_active": true, "kinetic_energy": "O 58%, Si 19%"}, {"frequency_cm-1": 412, "symmetry": "E (⊥ c)", "relative_intensity": 23, "raman_active": true, "kinetic_energy": "Li 49%, O 33%"}, {"frequency_cm-1": 420, "symmetry": "A (∥ c)", "relative_intensity": 1, "raman_active": true, "kinetic_energy": "Li 54%, O 31%"}, {"frequency_cm-1": 422, "symmetry": "A (∥ c)", "relative_intensity": 0, "raman_active": true, "kinetic_energy": "Li 47%, O 36%"}, {"frequency_cm-1": 436, "symmetry": "E (⊥ c)", "relative_intensity": 0, "raman_active": true, "kinetic_energy": "O 55%, Li 27%"}, {"frequency_cm-1": 444, "symmetry": "E (⊥ c)", "relative_intensity": 7, "raman_active": true, "kinetic_energy": "Li 54%, O 26%"}, {"frequency_cm-1": 447, "symmetry": "A (∥ c)", "relative_intensity": 0, "raman_active": true, "kinetic_energy": "Li 49%, O 32%"}, {"frequency_cm-1": 463, "symmetry": "A (∥ c)", "relative_intensity": 0, "raman_active": true, "kinetic_energy": "Li 68%, O 24%"}, {"frequency_cm-1": 463, "symmetry": "E (⊥ c)", "relative_intensity": 9, "raman_active": true, "kinetic_energy": "Li 61%, O 26%"}, {"frequency_cm-1": 478, "symmetry": "E (⊥ c)", "relative_intensity": 4, "raman_active": true, "kinetic_energy": "Li 40%, O 39%"}, {"frequency_cm-1": 479, "symmetry": "A (∥ c)", "relative_intensity": 12, "raman_active": true, "kinetic_energy": "Li 52%, O 42%"}, {"frequency_cm-1": 489, "symmetry": "A (∥ c)", "relative_intensity": 7, "raman_active": true, "kinetic_energy": "Li 47%, O 33%, Si 18%"}, {"frequency_cm-1": 490, "symmetry": "E (⊥ c)", "relative_intensity": 5, "raman_active": true, "kinetic_energy": "Li 66%, O 24%"}, {"frequency_cm-1": 494, "symmetry": "E (⊥ c)", "relative_intensity": 0, "raman_active": true, "kinetic_energy": "Li 63%, O 28%"}, {"frequency_cm-1": 496, "symmetry": "A (∥ c)", "relative_intensity": 11, "raman_active": true, "kinetic_energy": "Li 53%, O 41%"}, {"frequency_cm-1": 521, "symmetry": "E (⊥ c)", "relative_intensity": 0, "raman_active": true, "kinetic_energy": "O 56%, Li 30%"}, {"frequency_cm-1": 521, "symmetry": "A (∥ c)", "relative_intensity": 1, "raman_active": true, "kinetic_energy": "O 60%, Li 27%"}, {"frequency_cm-1": 535, "symmetry": "E (⊥ c)", "relative_intensity": 0, "raman_active": true, "kinetic_energy": "O 59%, Li 18%, Si 15%"}, {"frequency_cm-1": 543, "symmetry": "A (∥ c)", "relative_intensity": 0, "raman_active": true, "kinetic_energy": "O 58%, Li 20%, Si 17%"}, {"frequency_cm-1": 582, "symmetry": "A (∥ c)", "relative_intensity": 7, "raman_active": true, "kinetic_energy": "O 81%", "motion": "bends SiO₄ groups"}, {"frequency_cm-1": 584, "symmetry": "E (⊥ c)", "relative_intensity": 0, "raman_active": true, "kinetic_energy": "O 75%", "motion": "bends SiO₄ groups"}, {"frequency_cm-1": 603, "symmetry": "A (∥ c)", "relative_intensity": 9, "raman_active": true, "kinetic_energy": "O 68%, Si 18%", "motion": "bends SiO₄ groups"}, {"frequency_cm-1": 606, "symmetry": "E (⊥ c)", "relative_intensity": 19, "raman_active": true, "kinetic_energy": "O 71%, Si 18%", "motion": "bends SiO₄ groups"}, {"frequency_cm-1": 617, "symmetry": "A (∥ c)", "relative_intensity": 7, "raman_active": true, "kinetic_energy": "O 63%, Si 23%", "motion": "bends SiO₄ groups"}, {"frequency_cm-1": 618, "symmetry": "E (⊥ c)", "relative_intensity": 0, "raman_active": true, "kinetic_energy": "O 72%, Si 20%", "motion": "bends SiO₄ groups"}, {"frequency_cm-1": 625, "symmetry": "E (⊥ c)", "relative_intensity": 10, "raman_active": true, "kinetic_energy": "O 74%", "motion": "bends SiO₄ groups"}, {"frequency_cm-1": 626, "symmetry": "A (∥ c)", "relative_intensity": 4, "raman_active": true, "kinetic_energy": "O 72%, Si 17%", "motion": "bends SiO₄ groups"}, {"frequency_cm-1": 634, "symmetry": "E (⊥ c)", "relative_intensity": 24, "raman_active": true, "kinetic_energy": "O 68%, Si 22%", "motion": "bends SiO₄ groups"}, {"frequency_cm-1": 643, "symmetry": "A (∥ c)", "relative_intensity": 0, "raman_active": true, "kinetic_energy": "O 69%, Si 19%", "motion": "bends SiO₄ groups"}, {"frequency_cm-1": 673, "symmetry": "A (∥ c)", "relative_intensity": 2, "raman_active": true, "kinetic_energy": "O 75%", "motion": "bends SiO₄ groups"}, {"frequency_cm-1": 678, "symmetry": "E (⊥ c)", "relative_intensity": 2, "raman_active": true, "kinetic_energy": "O 74%", "motion": "bends SiO₄ groups"}, {"frequency_cm-1": 890, "symmetry": "A (∥ c)", "relative_intensity": 52, "raman_active": true, "kinetic_energy": "O 79%, Si 21%", "motion": "stretches Si–O"}, {"frequency_cm-1": 892, "symmetry": "E (⊥ c)", "relative_intensity": 29, "raman_active": true, "kinetic_energy": "O 78%, Si 21%", "motion": "stretches Si–O"}, {"frequency_cm-1": 907, "symmetry": "E (⊥ c)", "relative_intensity": 1, "raman_active": true, "kinetic_energy": "O 78%, Si 19%", "motion": "stretches Si–O"}, {"frequency_cm-1": 913, "symmetry": "A (∥ c)", "relative_intensity": 0, "raman_active": true, "kinetic_energy": "O 66%, Si 34%", "motion": "stretches Si–O antisymmetrically"}, {"frequency_cm-1": 914, "symmetry": "E (⊥ c)", "relative_intensity": 100, "raman_active": true, "kinetic_energy": "O 66%, Si 33%", "motion": "stretches Si–O antisymmetrically"}, {"frequency_cm-1": 918, "symmetry": "A (∥ c)", "relative_intensity": 0, "raman_active": true, "kinetic_energy": "O 72%, Si 27%", "motion": "stretches Si–O antisymmetrically"}, {"frequency_cm-1": 920, "symmetry": "A (∥ c)", "relative_intensity": 3, "raman_active": true, "kinetic_energy": "O 78%, Si 19%", "motion": "stretches Si–O"}, {"frequency_cm-1": 921, "symmetry": "E (⊥ c)", "relative_intensity": 24, "raman_active": true, "kinetic_energy": "O 73%, Si 25%", "motion": "stretches Si–O antisymmetrically"}, {"frequency_cm-1": 932, "symmetry": "A (∥ c)", "relative_intensity": 29, "raman_active": true, "kinetic_energy": "O 69%, Si 30%", "motion": "stretches Si–O antisymmetrically"}, {"frequency_cm-1": 934, "symmetry": "E (⊥ c)", "relative_intensity": 25, "raman_active": true, "kinetic_energy": "O 80%, Si 19%", "motion": "stretches Si–O"}, {"frequency_cm-1": 935, "symmetry": "A (∥ c)", "relative_intensity": 5, "raman_active": true, "kinetic_energy": "O 78%, Si 22%", "motion": "stretches Si–O"}, {"frequency_cm-1": 949, "symmetry": "E (⊥ c)", "relative_intensity": 13, "raman_active": true, "kinetic_energy": "O 67%, Si 32%", "motion": "stretches Si–O antisymmetrically"}, {"frequency_cm-1": 953, "symmetry": "A (∥ c)", "relative_intensity": 18, "raman_active": true, "kinetic_energy": "O 67%, Si 33%", "motion": "stretches Si–O antisymmetrically"}, {"frequency_cm-1": 996, "symmetry": "E (⊥ c)", "relative_intensity": 14, "raman_active": true, "kinetic_energy": "O 68%, Si 32%", "motion": "stretches Si–O antisymmetrically"}, {"frequency_cm-1": 1029, "symmetry": "E (⊥ c)", "relative_intensity": 4, "raman_active": true, "kinetic_energy": "O 64%, Si 35%", "motion": "stretches Si–O antisymmetrically"}, {"frequency_cm-1": 1030, "symmetry": "A (∥ c)", "relative_intensity": 0, "raman_active": true, "kinetic_energy": "O 65%, Si 34%", "motion": "stretches Si–O antisymmetrically"}]}, "ground_state": {"method": "r²SCAN", "program": "dft", "energy_above_hull_meV_per_atom": 0, "magnetic_order": "none"}, "notes_on_the_results": {"notes": ["The Born charges, as means over directions and each element's atoms, are 1.05 for Li, 2.80 for Ga, 3.13 for Si and −1.74 for O. A line's dipole needn't follow from the mean Born charges, since their principal values run from −2.71 to −1.12 for O."]}, "run_times": {"this_property": ["r²SCAN DFPT Γ-point phonons, permittivity and Born charges with their ground state (42 atoms, 3×3×3 k-mesh, further k-points of its own for the field's response): 2.8 min on 16 vCPUs (Intel Xeon)."]}}